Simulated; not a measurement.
{"film": "amorphous In–Sn–Zn oxide (In:Sn:Zn = 3:1:2)", "defect": "one H in an oxygen vacancy", "series": "Single H atoms in oxygen vacancies in amorphous In–Sn–Zn oxide (In:Sn:Zn = 3:1:2), from site to site", "method": "Plane-wave PAW DFT in our DFT code, at the one k-point (¼, ¼, ¼) and at the film's own fixed lattice. r²SCAN found the structures, with the middle of a smooth cutoff at 330 eV in the searches and then at 540 eV. HSE06, DD-PBE0 and HISS are single points at those structures, at 510 eV. DD-PBE0 has 1/ε∞ = 0.251 of exact exchange, by the film's calculated ε∞, and HISS is a double range-separated hybrid. An even number of electrons was relaxed without spin, and then tested for a lower magnetic state in r²SCAN, but in the hybrids only at saddles with a narrow gap. \"HSE06, relaxed\" is no single point, but has each structure converged again in HSE06. At each charge DFT relaxed starting structures about the site, and for a full shell that stayed there a learned potential proposed more. The lowest form at the site was taken, which needn't be the lowest in the cell. Where hops were searched, it then settled, step by step, into any lower minimum that it reaches with its electrons kept, either over less than 0.2 eV or, if that minimum is no hop away, by a way no higher than its lowest hop. Values are for the settled form unless they say otherwise. Only forms with the H on metal were searched, and a hydroxyl beside trapped electrons may lie lower, as one did by 1.1 eV in r²SCAN in a cell of amorphous SnO₂. Further electrons count as the defect's if a metal within 4.2 Å of the H has a good share of them, so their trap may be a new bond beside it. Some starts at −1 moved metals, an O or the H by 1 to 3 Å to make room for one, and how fast such a form arises is unknown. The learned potential followed up only the first round of those starts, and only where that gave a new or lower form. A formation energy has the Fermi level at the conduction edge, counts O from ½O₂ and H from ½H₂ at rest, and has Kumagai and Oba's correction for a charge's images. A level (q/q′) is the Fermi level at which those charges tie. Levels are counted from the same method's conduction edge in the perfect cell, with its atoms at rest, so a negative one is in the gap and a positive one in the band. That edge is at Γ, from a 2×2×2 mesh. Electrons that spread over more than a quarter of the atoms are the band's, and give no value. Atoms' shares and charges, lengths and harmonic wavenumbers are r²SCAN's. A free energy adds the ideal gas and three modes for each atom that comes or goes, and no other change in the film's vibrations or edges. To see whether the glass itself had relaxed, each full shell's form was undone, with any missing O put back in the best of up to 25 holes. A form one hop away wasn't, and may include such a gain. It's the end of one of the lowest few hops, and others may end lower. A metal counts as bonded to O and to H within 2.65 and 2.45 Å for In, 2.6 and 2.35 Å for Sn and 2.5 and 2.25 Å for Zn. A bond to O is broken or made if it passes that by 0.15 Å on both sides. Coordinates are in Å from the O, the vacant site, the H or the middle of two H.", "film's_making": "The film is modelled by 6 cubic and periodic cells of 145 atoms, with no surface and no hydrogen of their own. They're fully oxidised (In at +3, Sn at +4, Zn at +2), so no cation dopes them, and they have no carriers. A learned potential cooled each from a melt, at 30 K/ps from 1,900 to 700 K, at no pressure. Its cations began mixed at random, and cells so small can't show whether they would separate. r²SCAN relaxed the cells to zero pressure, though a cube keeps a shear stress, mostly of 1 to 2 GPa, and aged them: it put a vacancy (neutral, and +2) or a proton at each O, or a hydride beside each metal atom, relaxed, undid that and relaxed again, and kept forms that were over 0.04 eV lower with no O–O or metal–metal bond. A wider search can still find lower ones. A sputtered or ALD film isn't made so, and its structure may differ.", "known_errors": "A random sample of defects was repeated, across some tens of amorphous oxides of In or Sn with various other cations. At the same structures, 34 r²SCAN levels differed in VASP by 0.03 eV, and 70 formation energies by 0.05 (root mean squares; 2 and 4% of the gap). From each method's conduction edge, 136 levels lay on average 0.53 eV higher in r²SCAN than in the RPA with G₀W₀'s edge, and 0.38 higher in HSE06 (20 and 14% of G₀W₀'s gap). DD-PBE0's and HISS's differed from the RPA's by 2 and 4% of it (root mean squares), though their gaps are 19 and 23% wider. None of those was a one-electron level, or that of a hydroxyl's own search. The following tests are of the same methods in amorphous In–Ga–Zn oxides, and not in this film. At 34 sites r²SCAN's search was repeated with twice the effort and another seed. Of their 60 forms, 49 kept their energy within 0.05 eV. Seven came out lower, by up to 0.4 eV (about 30% of r²SCAN's gap), and four higher, by up to 0.75. Forms in five compositions were relaxed again in cells eight times as large, in r²SCAN at the lower cutoff and with no new search. Some bare vacancies then gave their electrons to the band, and fell by 0.4 to 1.5 eV (30% of r²SCAN's gap or more), so the small cell can hold forms that a film wouldn't. They were all three neutral ones whose filled level lay within 0.3 eV of the conduction edge, three of 13 from there to 0.7, and seven of nine at +1 within 0.6, but none of 13 deeper forms. With electrons kept at the defect, 39 levels moved by 0.05 eV (root mean square; 4% of that gap), and 81 formation energies by 0.06, but 20 others, in which more than five atoms move over 0.5 Å, by 0.18 (15%). Those tests were made before starts that rearrange the film were added at −1. With about twice the starts, that form's energy then stayed within 0.05 eV at 11 of 16 sites, fell at two, by up to 0.7 eV (about half of r²SCAN's gap), and rose at three, by up to 0.5. In cells eight times as large, 20 forms with two electrons trapped beside one H were relaxed again too. Five of the nine whose filled level lay over r²SCAN's conduction edge or within 0.3 eV of it gave them to the band, but none of 11 deeper ones. With their electrons kept, their levels moved by 0.05 eV (root mean square; 3% of r²SCAN's gap).", "lab_check": "Nothing that this method gives for defects in this film has been checked against measurements. Against six measured amorphous oxides with Sn or Mg, HSE06's gaps were on average 31% too narrow, and HISS's and DD-PBE0's 12 and 15% off (root mean squares). What follows is of the same method in oxides of In, Ga and Zn alone. We found no measured thermodynamic level or formation energy of this defect in an amorphous film, so those and their trends with composition are unchecked. In crystalline ZnO, r²SCAN makes H on an O site a shallow donor, as is observed. Five of hydrogen's harmonic wavenumbers in crystalline ZnO and In₂O₃ were 5.3% from measured ones in r²SCAN (root mean square, with the stretches' anharmonicity taken out), which just misses our bar of 5%. This defect's two were 8% low and 5% high. HSE06's gap of amorphous InGaZnO₄ is 21% under measured ones, and DD-PBE0's and HISS's are 8 to 9% over.", "cell": {"atoms": "In30 Sn10 Zn20 O85", "side_Å": 12.28, "film's_density_g/cm³": 6.55}, "site": "cell 3, site 96 (In2Zn), an O that was chosen at random, apart from its cell's others", "that_O_in_the_perfect_film": {"its_metals_(and_how_many_O_each_has)": "Zn at 2.00 Å (4 O), In at 2.09 Å (6 O), In at 2.13 Å (6 O)", "Bader_charge_e": -1.29, "electron's_potential_energy_over_the_mean_at_O_eV": 0.3, "atoms_within_3.5_Å_xyz": "O 0.00 0.00 0.00; Zn 0.03 -0.17 1.99; In -1.21 -1.67 -0.32; In 1.34 0.45 -1.59; In -0.51 2.57 0.64; O 0.12 2.42 -1.34; O -1.25 -1.64 1.90; O -1.27 1.35 2.25; O -0.30 0.31 -2.90; O 2.64 -1.16 -0.63; O 0.32 -3.22 0.28; Sn -1.60 1.80 -2.26; O -2.49 2.17 -0.33; O -3.22 -1.04 0.10; O 1.27 0.62 3.18"}, "cell's_gap_eV": {"r²SCAN": 1.08, "HSE06": 2.13, "DD-PBE0": 2.83, "HISS": 3.05, "HSE06, relaxed": 2.18}, "calculated_static_permittivity_in_the_correction": 14.7, "charges": [{"charge": "+1", "starting_structures": "28", "hydrogen_is": "H on metal", "hydrogen": [{"nearest_O_Å": 2.529, "its_metals": "In at 1.84 Å (4 O), Sn at 2.10 Å (5 O)", "Bader_charge_e": -0.44}], "has_settled_at_another_O_site": {"its_metals_(and_how_many_O_each_has)": "Sn at 2.05 Å (6 O), In at 2.08 Å (5 O), In at 2.33 Å (6 O)", "Bader_charge_e": -1.26, "electron's_potential_energy_over_the_mean_at_O_eV": 0.6}, "from_the_chosen_site_Å": 2.85, "film's_change": {"furthest_move": "O by 2.67 Å", "move_over_0.5_Å": "1 O", "bonds_broken": "1 Sn–O", "bonds_made": "1 In–O and 1 Zn–O"}, "atoms_within_3.5_Å_xyz": "H 0.00 0.00 0.00; In -0.43 -0.03 1.79; Sn -1.60 -0.77 -1.11; O -1.49 1.15 -1.69; O -2.41 -0.45 0.80; O -0.09 -1.96 -1.71; O 0.13 -2.52 1.08; O 1.53 0.79 2.17; Zn 0.18 2.20 -1.85; In 1.57 -2.39 -0.50; O 2.87 -0.74 -0.34; O 1.78 2.41 -0.85", "H's_wavenumbers_cm⁻¹": [1391, 939, 696], "formation_energy_eV": {"r²SCAN": 2.02, "HSE06": 1.91, "DD-PBE0": 2.22, "HISS": 2.41, "HSE06, relaxed": 1.95}, "of_which_the_images'_correction_in_r²SCAN_eV": 0.09, "a_lower_form_one_hop_away": {"hop": "from H on metal to a hydroxyl", "barrier_in_r²SCAN_eV": 0.61, "formation_energy_eV": {"r²SCAN": 1.63, "HSE06": 1.42, "DD-PBE0": 1.74, "HISS": 1.99, "HSE06, relaxed": 1.47}}, "formation_energy_at_the_chosen_site,_before_it_settles_eV": {"r²SCAN": 2.07, "HSE06": 1.99, "DD-PBE0": 2.31, "HISS": 2.55, "HSE06, relaxed": 2.04}, "to_add_for_a_free_energy_eV": {"for its O, against 0.2 bar of O₂": {"100 °C": -0.38}, "for its H, against 0.05 bar of H₂": {"100 °C": 0.3, "250 °C": 0.42}, "note": "Those two gases can't be in equilibrium together. In H₂, water sets a far lower potential for O, which wasn't calculated."}}, {"charge": "0", "starting_structures": "10, of which 10 gave electrons to the conduction band", "no_form": "r²SCAN found none here, and the hybrids weren't tried."}, {"charge": "−1", "starting_structures": "82, of which 56 gave electrons to the conduction band", "hydrogen_is": "H on metal", "hydrogen": [{"nearest_O_Å": 2.701, "its_metals": "In at 1.92 Å (4 O), In at 2.10 Å (4 O)", "Bader_charge_e": -0.49}], "trapped_electrons": {"of_the_highest_filled_level": "In with 3 O has 24% (and gains 0.69 e), In with 4 O has 13% (and gains 0.45 e)", "closest_of_those_metals": "In–In at 2.89 Å, against 3.86 in the perfect film"}, "from_the_chosen_site_Å": 1.45, "film's_change": {"furthest_move": "O by 1.79 Å", "move_over_0.5_Å": "3 O, 1 In and 1 Zn", "bonds_broken": "3 In–O", "bonds_made": "1 In–O, 1 Sn–O and 1 Zn–O"}, "atoms_within_3.5_Å_xyz": "H 0.00 0.00 0.00; In 0.13 -0.24 -1.90; In -1.36 1.55 0.37; Zn 2.02 1.65 -0.10; O -1.15 1.73 -1.73; O 0.45 2.61 0.67; O 1.48 -2.05 -1.11; O -2.11 -0.73 -1.65; O 0.07 -0.04 2.78; O 1.85 1.04 -1.94; Zn -1.45 -1.16 2.24; O -2.51 0.30 1.53; O 3.05 0.45 0.95; Zn 3.13 -1.21 -0.16", "H's_wavenumbers_cm⁻¹": [1208, 922, 665], "trapped_electrons'_Kohn–Sham_level_eV": {"r²SCAN": 0.03, "HSE06": -0.47, "DD-PBE0": -1.12, "HISS": -0.94, "HSE06, relaxed": -0.64}, "formation_energy_eV": {"r²SCAN": 4.17, "HSE06": 3.73, "DD-PBE0": 3.44, "HISS": 3.68, "HSE06, relaxed": 3.67}, "of_which_the_images'_correction_in_r²SCAN_eV": 0.09, "to_add_for_a_free_energy_eV": {"for its O, against 0.2 bar of O₂": {"100 °C": -0.38}, "for its H, against 0.05 bar of H₂": {"100 °C": 0.29}, "note": "Those two gases can't be in equilibrium together. In H₂, water sets a far lower potential for O, which wasn't calculated."}}], "level_(+1/−1)_from_the_conduction_edge_eV": {"r²SCAN": 1.07, "HSE06": 0.91, "DD-PBE0": 0.61, "HISS": 0.64, "HSE06, relaxed": 0.86}, "that_level_with_the_lower_forms_one_hop_away_eV": {"r²SCAN": 1.27, "HSE06": 1.15, "DD-PBE0": 0.85, "HISS": 0.84, "HSE06, relaxed": 1.1}, "stable_charge_at_the_conduction_edge,_before_any_hop": {"r²SCAN": "+1", "HSE06": "+1", "DD-PBE0": "+1", "HISS": "+1", "HSE06, relaxed": "+1"}, "those_methods_agree_on_it": true, "formation_energy_of_this_site's_vacancy_with_no_H,_before_any_settling_elsewhere,_by_charge_eV": {"+2": {"r²SCAN": 1.66, "HSE06": 1.81, "DD-PBE0": 2.44, "HISS": 2.81, "HSE06, relaxed": 1.9}}, "energy_of_filling_it_from_H₂,_for_each_H,_with_electrons_at_the_conduction_edge_eV": {"from charge +2 to +1": {"r²SCAN": 0.41, "HSE06": 0.18, "DD-PBE0": -0.13, "HISS": -0.25, "HSE06, relaxed": 0.15}}, "notes": ["At charge +1, it settled outside the places or the bonding that were searched, and the values are for where it went.", "At charge −1, in r²SCAN, the highest filled level lies over the conduction edge or within 0.3 eV of it, so in a larger cell the band may take its electrons.", "At charge −1, the film doesn't go back once the defect is undone, but in r²SCAN stays 0.22 eV over where it began."], "note_on_the_runs": "A run of rough relaxations has up to four, with the time of all and the steps of the longest.", "run_times": ["rough r²SCAN relaxations of a search, in our DFT code, 57 runs (145 atoms): 52 to 2,019 s each on 4 vCPUs (AMD EPYC, AMD EPYC 9755, Intel Xeon).", "relaxations with a learned potential, and not DFT, 2 runs (145 atoms): 6 s each on one shared H100.", "r²SCAN relaxation and single point, in our DFT code, 5 runs (145 atoms): 121 to 338 s each on 8 vCPUs (AMD EPYC, AMD EPYC 9755, Intel Xeon).", "single points in HSE06, DD-PBE0, HISS, with the search for lower states, in our DFT code, 4 runs (145 atoms): 36 to 50 s each on one H100.", "HSE06 relaxation and single point, in our DFT code, 4 runs (145 atoms): 21 to 26 s each on one H100.", "r²SCAN force constants by finite differences, in our DFT code, 3 runs (145 atoms): 209 to 507 s each on 8 vCPUs (Intel Xeon).", "the molecule O₂ in each method, in our DFT code (2 atoms): 559 s on 8 vCPUs (Intel Xeon).", "the molecule H₂ in each method, in our DFT code (2 atoms): 128 s on 8 vCPUs (AMD EPYC).", "single points in r²SCAN, HSE06, DD-PBE0, HISS, with the search for lower states, in our DFT code (145 atoms): 116 s on one H100.", "single points in HSE06, with the search for lower states, in our DFT code (145 atoms): 33 s on one H100."]}